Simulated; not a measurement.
{"formula": "Rb5O2I", "space_group": "Cmcm", "property": "Bader charges", "method": {"name": "r²SCAN+rVV10, with Bader's analysis of the density", "program": "our DFT code", "known_error": "In our tests on over 100 crystals, our DFT code's and VASP's mean charges of an element differed by 0.01 e in the median, and by about 0.3 e at most, in perchlorates, where our DFT code's match a calculation with all the electrons."}, "notes": ["A Bader charge is not an oxidation state: in a salt it's usually smaller, and in an alloy it also counts how the atoms share the space.", "Our own script averages the atoms' charges, and gives any maximum of the density on a bond between two like atoms of a non-metal or metalloid to those atoms.", "The values leave out spin–orbit coupling."], "caution": "The crystal's structure or ground state is in some doubt; see the notes after the results.", "values": {"mean_charges_e": {"Rb": 0.76, "O": -1.49, "I": -0.82}, "mean_basin_volumes_Å3": {"Rb": 30.2, "O": 23.1, "I": 58.1}}, "structure": {"cell": {"a": 5.805, "b": 12.729, "c": 14.367}, "sites": [["Rb", "4c", 0, 0.1892, 0.25], ["Rb", "8f", 0, 0.053, 0.6084], ["Rb", "8f", 0, 0.3347, 0.5264], ["O", "8f", 0, 0.1459, 0.0589], ["I", "4c", 0, 0.4836, 0.25]], "relaxed_in": "r²SCAN+rVV10", "starting_structure": "a calculated one from the Alexandria database"}, "ground_state": {"method": "r²SCAN+rVV10", "program": "our DFT code", "energy_above_hull_meV_per_atom": 67, "magnetic_order": "none"}, "notes_on_the_results": {"notes": ["The basins leave out 4% of the cell, where the density is under 0.001 electrons per bohr³.", "The remaining notes are on the crystal's structure and ground state.", "At its size, the gap in r²SCAN+rVV10 is typically 20 to 40% too narrow, by our tests, and can be under half the real one."]}, "run_times": {"this_property": ["Our DFT code, r²SCAN+rVV10 single point with Bader charges (16 atoms, 80 k-points): 25 s on 16 vCPUs (Intel Xeon)."]}}